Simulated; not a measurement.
{"formula": "AgBi2F12", "space_group": "P-1", "property": "surface energy and band edges", "of": {"face": "(1 0 0)", "termination": "F, with 2 F at 1.61 Å beneath it as cut"}, "method": {"name": "r²SCAN+rVV10 on a slab", "program": "dft", "known_error": "Magnets with a gap are untested, and on ten faces of other crystals ionisation energies were on average 0.8 eV too low in r²SCAN and 0.4 eV off in HSE06, and up to 1.7 and 1.1 too low."}, "notes": ["The slab was started in the crystal's magnetic order, and no other was tried at the face.", "Layers, chains or molecules can stay where the learned potential left them, with forces under the limit, so the outer atoms' moves are unsure.", "The moments are sizes, for each element's outermost atoms, however deep those lie. Each is within a sphere whose radius is about 0.4 of its atom's shortest bond, so a change in that bond at the face changes the value by that alone.", "The cut isn't flat, but goes round some atoms.", "The cut breaks 4.3 Ag–F (2.39 Å) bonds per nm², for the two new faces together.", "The slab's atoms weren't shaken in DFT, so any distortion that orders the orbitals at the face may have been missed. In our tests with a U on six faces whose ions have a choice of orbitals, shaking lowered two surface energies, by 12 and 23%.", "The slab is bare and stoichiometric. A learned potential (PET-OMat) chose its cut and starting positions, from which r²SCAN+rVV10 relaxed it, with its middle held. A reconstruction may have been missed.", "The remaining notes are on the crystal's structure and ground state.", "Without a U, the gap in r²SCAN+rVV10 of a compound with moments on an open d shell can be several times too narrow.", "r²SCAN+rVV10 can choose the wrong magnetic order, or give one to a crystal that really has none."], "values": {"surface_energy_J_per_m2": 0.23, "ionisation_energy_eV": 9.75, "electron_affinity_eV": 8.67, "gap_at_face_eV": 1.07, "tensile_surface_stress_averaged_over_directions_N_per_m": 0.2, "outer_atoms_move_out_from_slab_middle_A": {"F": 0.03}, "moment_within_spheres_of_topmost_atoms_μB": {"Ag": 0.58}, "their_moment_within_spheres_in_the_crystal_μB": {"Ag": 0.6}}, "structure": {"cell": {"a": 5.022, "b": 5.493, "c": 8.687, "alpha": 76.87, "beta": 89.71, "gamma": 66.81}, "sites": [["Ag", "1a", 0, 0, 0], ["Bi", "2i", 0.2293, 0.5283, 0.7188], ["F", "2i", 0.1854, 0.2384, 0.2785], ["F", "2i", 0.1668, 0.2657, 0.6167], ["F", "2i", 0.1946, 0.2806, 0.9344], ["F", "2i", 0.2959, 0.7486, 0.8712], ["F", "2i", 0.3133, 0.7605, 0.5342], ["F", "2i", 0.3457, 0.7027, 0.2207]], "relaxed_in": "r²SCAN+rVV10", "starting_structure": "a measured one from the Crystallography Open Database", "slab": {"atoms": 150, "thickness_A": 23.0, "surface_cell": {"a": 8.69, "b": 10.99, "gamma": 103.1}}}, "ground_state": {"method": "r²SCAN+rVV10", "program": "dft", "energy_above_hull_meV_per_atom": 0, "magnetic_order": "antiferromagnetic"}, "notes_on_the_results": {"notes": ["A calculation of the band edges in HSE06 failed.", "The values leave out spin–orbit coupling, which takes the crystal's gap from 1.07 to 1.06 eV, and can move both band edges.", "The remaining notes are on the crystal's structure and ground state.", "Its volume ends 6% smaller than in the measured structure from which it began. The calculation leaves out thermal and zero-point expansion."]}, "run_times": {"this_property": ["The learned potential PET-OMat, first guess at the structure, which DFT may not use (30 atoms): 9 s on 4 vCPUs (Intel Xeon).", "The learned potential PET-OMat, screening and relaxations of candidate slabs, 4 runs: from 3.5 min (at most 96 atoms, 1 face) to 10 min (at most 96 atoms, 11 faces) on 16 vCPUs (AMD EPYC), summing to 25 min.", "r²SCAN+rVV10 relaxation in a fixed cell, 6 runs (spin-polarised, cell with vacuum): from 42 s (60 atoms, 6 k-points, 7 steps) to 4.5 min (150 atoms, 4 k-points, 6 steps) on 16 vCPUs (AMD EPYC), summing to 16 min.", "r²SCAN+rVV10 single point, 12 runs (spin-polarised): from 13 s (30 atoms, 28 k-points) to 3.0 min (150 atoms, 6 k-points, cell with vacuum) on 16 vCPUs (AMD EPYC), summing to 14 min.", "r²SCAN+rVV10 single point with band energies, 4 runs (spin-polarised): from 13 s (30 atoms, 16 k-points, bands at 1 k-point) to 5.4 min (150 atoms, 4 k-points, bands at 14 k-points, cell with vacuum) on 16 vCPUs (AMD EPYC), summing to 14 min.", "HSE06 single point with band energies (30 atoms, 16 k-points, bands at 2 k-points, spin-polarised): 77 s on 16 vCPUs (AMD EPYC).", "HSE06 single point (60 atoms, 6 k-points, spin-polarised, cell with vacuum): 50 min on 16 vCPUs (AMD EPYC).", "HSE06 single point (90 atoms, 4 k-points, spin-polarised, cell with vacuum): 4.0 h on 32 vCPUs (Intel Xeon).", "HSE06 single point, unfinished (90 atoms, 4 k-points, spin-polarised, cell with vacuum): 5.0 h on 32 vCPUs (AMD EPYC).", "Together these used 320 vCPU-hours.", "These runs were for 3 cuts of its faces together."]}}